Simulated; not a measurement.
{"formula": "Rb3(SeO4)2", "space_group": "C2", "property": "band gap", "method": {"name": "HSE06, without phonons or spin–orbit coupling", "program": "dft", "known_error": "We have no test on such magnets, and in our tests on 44 magnetic insulators of 3d metals HSE06 missed the measured gap by 0.7 eV on average."}, "notes": ["The least direct gap is taken within one spin.", "Coordinates of k are in the reciprocal axes of the conventional cell.", "The remaining notes are on the crystal's structure and ground state.", "r²SCAN can choose the wrong magnetic order, or give one to a crystal that really has none."], "caution": "The crystal's structure or ground state is in some doubt; see the notes after the results.", "values": {"band_gap_eV": 2.1, "gap_type": "indirect, but nearly direct", "valence_top_at": "zone-boundary point k = (0, 0, 0.5)", "conduction_bottom_at": "zone-boundary point k = (1, 0, 0)", "least_direct_gap_eV": 2.12, "least_direct_gap_at": "zone-boundary point k = (0, 0, 0.5)", "sizes_of_the_largest_moments_within_atomic_spheres_μB": {"O": 0.39}}, "structure": {"cell": {"a": 10.67, "b": 6.144, "c": 7.902, "beta": 114.57}, "sites": [["Rb", "2a", 0, 0, 0], ["Rb", "4c", 0.2151, 0.9797, 0.6216], ["Se", "4c", 0.1014, 0.4861, 0.7654], ["O", "4c", 0.0062, 0.7055, 0.7135], ["O", "4c", -0.0021, 0.2708, 0.3514], ["O", "4c", 0.1536, 0.4134, 0.9832], ["O", "4c", 0.2295, 0.5046, 0.7035]], "relaxed_in": "r²SCAN", "starting_structure": "a calculated one from the Materials Project"}, "ground_state": {"method": "r²SCAN", "program": "dft", "energy_above_hull_meV_per_atom": 69, "band_gap_eV": 1.07, "magnetic_order": "ferromagnetic", "kind_of_order_is_decided_in_this_method": false}, "notes_on_the_results": {"notes": ["Both edges belong to the minority spin.", "The remaining notes are on the crystal's structure and ground state.", "The crystal's relaxation moved far from the starting structure.", "Another structure of this formula, one from the Materials Project in space group C2/m, lies 7 meV per atom below the crystal.", "The magnetic order is undecided, since the lowest states are too close to rank with confidence."]}, "run_times": {"this_property": ["HSE06 single point with band energies (13 atoms, 30 k-points, bands at 6 k-points, spin-polarised): 55 s on 16 vCPUs (Intel Xeon)."]}}